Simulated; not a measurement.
{"material": "amorphous Sn₀.₆Si₀.₄O₂ on 4H-SiC", "family": "amorphous insulators on GaN and silicon carbide", "design": {"channel": "4H-SiC", "host": "Sn", "guest": "Si", "share": 0.4, "nitrogen": 0}, "what": "one cell of amorphous Sn₀.₆Si₀.₄O₂", "formula": "Sn22O74Si15", "method": "Quenched from the melt with the learned potential PET-MAD, which also gave the vibrations, and relaxed with its cell in r²SCAN (our DFT code). The gap with vibrations is from one snapshot, so its difference from the gap at rest is noisy. A gap is at Γ. It passes over one filled level for every 20 anions, and up to as many empty ones that are spread over fewer than ten atoms. The optical permittivity is from r²SCAN in VASP.", "check_against_measurements": {"summary": "Barriers for holes were compared with 18 photoemission values from three groups, mostly of simple oxides on GaN. A change of insulator within one group's values was 0.63 eV off, against 1.03 eV for predicting no change, but among the metal oxides alone it was hardly better than predicting no change. Barriers for electrons failed the same check (1.6 eV off, no better than no change), and oxynitrides, the interface's own dipole and the other properties are unchecked.", "properties": {"barrier for holes": {"bar": "missed, with an error in a change of 0.63 eV, where 0.5 was allowed and predicting no change gives 1.03", "least_change_taken_as_resolved": "0.65 eV"}}, "failed": {"barrier for electrons": "an error in a change of 1.63 eV, against a bar of 0.50 and 1.60 for predicting no change"}}, "known_limit": "Against 12 measured cases on GaN and SiC, ten of this method's conduction edges were within about 0.8 eV, as often high as low. MgO's was about 3 eV too low, and that of an oxide of Al and Ti 1.5 eV too high. So a change in the barrier for electrons between insulators was no better than predicting none.", "caveats": ["By our own rule, a cell is partly crystallised if its cations' strongest Bragg peak is over half a perfect crystal's. Glassy ones have 0.15 to 0.4 of it, and some lie between.", "The hybrid's gaps of these glasses can miss those of real films by about 2 eV either way. Silica's is 9.9 eV against a measured 8.9 (Afanas'ev and Stesmans, 2000), and MgO's barriers on GaN are 2.3 eV for holes and 0.1 for electrons, against a measured 1.2 and 2.8 (Supardan and colleagues, 2019)."], "quench_ps": 13.8, "partly_crystallised": false, "density_g_cm3": 4.226, "optical_permittivity_zz": 2.975, "gap_ev": {"r2scan": 2.373, "hse06": 3.494, "dielectric_dependent_pbe0": 5.097, "dielectric_dependent_pbe0_with_vibrations": 4.898}, "cations": {"Si": {"anions_around": 4.067, "median_bond_angstrom": 1.624}, "Sn": {"anions_around": 5.136, "median_bond_angstrom": 2.006}}, "largest_force_left_ev_angstrom": 0.057, "structure_from_learned_potential": {"lattice_angstrom": [[11.856, 0.0, 0.0], [0.0, 11.856, 0.0], [0.0, 0.0, 11.856]], "sites_fractional": [["Si", 0.4722, 0.8768, 0.8377], ["O", 0.5449, 0.0492, 0.1434], ["O", 0.8265, 0.4498, 0.875], ["Sn", 0.2981, 0.2118, 0.9123], ["Sn", 0.3853, 0.1165, 0.4818], ["Sn", 0.7539, 0.3425, 0.0003], ["Sn", 0.2792, 0.8563, 0.2182], ["O", 0.3623, 0.9463, 0.8035], ["O", 0.7902, 0.7288, 0.2297], ["O", 0.9156, 0.3598, 0.3135], ["O", 0.248, 0.6493, 0.9506], ["O", 0.1977, 0.6982, 0.201], ["Sn", 0.509, 0.4106, 0.8495], ["O", 0.7686, 0.9999, 0.7657], ["Sn", 0.8622, 0.5918, 0.5802], ["O", 0.378, 0.5051, 0.8133], ["O", 0.5737, 0.1147, 0.7359], ["O", 0.9701, 0.7167, 0.5798], ["O", 0.7512, 0.2452, 0.5073], ["O", 0.612, 0.7385, 0.1102], ["Sn", 0.483, 0.5835, 0.4534], ["O", 0.3632, 0.1328, 0.6516], ["O", 0.1356, 0.4019, 0.3813], ["O", 0.9881, 0.6756, 0.0397], ["O", 0.759, 0.6744, 0.4791], ["O", 0.4159, 0.1232, 0.9807], ["Sn", 0.6449, 0.5933, 0.0163], ["O", 0.5761, 0.8965, 0.7511], ["Si", 0.6476, 0.0032, 0.7049], ["O", 0.5052, 0.225, 0.5466], ["Sn", 0.4039, 0.6431, 0.709], ["O", 0.823, 0.2659, 0.1296], ["O", 0.6602, 0.0831, 0.3323], ["O", 0.9134, 0.8424, 0.8444], ["Sn", 0.0325, 0.7516, 0.1746], ["Sn", 0.7728, 0.8229, 0.0919], ["O", 0.9475, 0.1397, 0.2582], ["Si", 0.9982, 0.4497, 0.3701], ["Si", 0.3151, 0.8214, 0.4964], ["O", 0.3394, 0.9673, 0.1161], ["O", 0.1963, 0.1254, 0.8117], ["O", 0.8348, 0.9462, 0.3718], ["O", 0.3062, 0.492, 0.1813], ["Si", 0.1713, 0.2923, 0.4619], ["O", 0.9219, 0.8917, 0.1422], ["O", 0.1928, 0.7704, 0.5181], ["Sn", 0.6362, 0.353, 0.5464], ["Si", 0.5347, 0.7561, 0.2256], ["O", 0.5447, 0.6616, 0.3202], ["O", 0.998, 0.793, 0.3347], ["O", 0.8222, 0.6278, 0.7494], ["Si", 0.9275, 0.1907, 0.8692], ["Si", 0.4499, 0.0136, 0.0501], ["O", 0.952, 0.4827, 0.4927], ["Si", 0.0982, 0.332, 0.0285], ["O", 0.9108, 0.0732, 0.5412], ["O", 0.7686, 0.7001, 0.9681], ["Si", 0.4852, 0.2086, 0.6914], ["O", 0.6637, 0.9959, 0.5694], ["O", 0.4147, 0.2683, 0.8033], ["O", 0.2002, 0.3536, 0.8187], ["O", 0.5087, 0.554, 0.6163], ["Sn", 0.837, 0.7788, 0.3803], ["Sn", 0.1133, 0.7321, 0.6618], ["O", 0.9398, 0.0552, 0.8877], ["O", 0.3456, 0.8267, 0.3643], ["O", 0.3199, 0.5608, 0.4261], ["O", 0.4123, 0.7425, 0.5574], ["O", 0.0855, 0.0077, 0.4109], ["Sn", 0.2459, 0.9986, 0.7008], ["Si", 0.7543, 0.5088, 0.7786], ["O", 0.1281, 0.0965, 0.6116], ["O", 0.6307, 0.5392, 0.8358], ["O", 0.4868, 0.5444, 0.012], ["O", 0.7513, 0.4662, 0.6438], ["O", 0.2764, 0.222, 0.4138], ["Sn", 0.9857, 0.9792, 0.2795], ["O", 0.0443, 0.3199, 0.1534], ["Si", 0.8451, 0.9576, 0.8713], ["Si", 0.5564, 0.0193, 0.2765], ["O", 0.3204, 0.9548, 0.5431], ["Si", 0.9304, 0.2671, 0.2103], ["O", 0.4081, 0.745, 0.1629], ["Sn", 0.3458, 0.6086, 0.0726], ["O", 0.5712, 0.3321, 0.7033], ["O", 0.1029, 0.4621, 0.9873], ["O", 0.5689, 0.879, 0.2736], ["O", 0.0199, 0.2516, 0.9501], ["Sn", 0.2127, 0.5499, 0.3031], ["O", 0.7992, 0.2227, 0.895], ["O", 0.7592, 0.9416, 0.9793], ["Sn", 0.7613, 0.0833, 0.4663], ["O", 0.0418, 0.5599, 0.2952], ["O", 0.1906, 0.3375, 0.5886], ["O", 0.5013, 0.9157, 0.9669], ["O", 0.2249, 0.2779, 0.041], ["O", 0.0502, 0.6241, 0.7975], ["O", 0.1402, 0.8759, 0.7347], ["O", 0.5905, 0.331, 0.9648], ["Si", 0.0379, 0.0944, 0.5042], ["O", 0.4401, 0.0478, 0.3439], ["O", 0.2357, 0.6179, 0.7034], ["Sn", 0.189, 0.5241, 0.8528], ["O", 0.5784, 0.4479, 0.4272], ["O", 0.7337, 0.4822, 0.0928], ["O", 0.0532, 0.2241, 0.4598], ["Sn", 0.1229, 0.2484, 0.7113], ["O", 0.9635, 0.2318, 0.7418], ["O", 0.452, 0.7409, 0.833], ["Sn", 0.921, 0.6844, 0.8876], ["O", 0.1229, 0.9066, 0.1912]]}, "structure_after_r2scan": {"lattice_angstrom": [[12.078, -0.003, -0.027], [-0.003, 11.653, 0.039], [-0.027, 0.039, 11.775]], "sites_fractional": [["Si", 0.4731, 0.876, 0.8377], ["O", 0.5408, 0.0508, 0.1444], ["O", 0.8292, 0.4602, 0.8813], ["Sn", 0.299, 0.2148, 0.9102], ["Sn", 0.3835, 0.1199, 0.4814], ["Sn", 0.7564, 0.3432, 0.0007], ["Sn", 0.2767, 0.8564, 0.2148], ["O", 0.3676, 0.9474, 0.7971], ["O", 0.7812, 0.727, 0.2317], ["O", 0.917, 0.3627, 0.31], ["O", 0.2495, 0.6523, 0.9517], ["O", 0.1995, 0.6973, 0.2012], ["Sn", 0.5132, 0.4119, 0.8502], ["O", 0.7665, 0.9996, 0.7653], ["Sn", 0.8636, 0.593, 0.5822], ["O", 0.3804, 0.5053, 0.8212], ["O", 0.5705, 0.111, 0.7348], ["O", 0.9704, 0.7185, 0.5841], ["O", 0.751, 0.2464, 0.5055], ["O", 0.6108, 0.7419, 0.1086], ["Sn", 0.4801, 0.5822, 0.453], ["O", 0.3608, 0.1377, 0.651], ["O", 0.1337, 0.4052, 0.3785], ["O", 0.9946, 0.6681, 0.0402], ["O", 0.7576, 0.6765, 0.4854], ["O", 0.4162, 0.1275, 0.9798], ["Sn", 0.6484, 0.594, 0.0201], ["O", 0.5782, 0.891, 0.7534], ["Si", 0.6468, 0.0002, 0.7049], ["O", 0.5047, 0.2257, 0.5458], ["Sn", 0.3998, 0.642, 0.7099], ["O", 0.8303, 0.2628, 0.1255], ["O", 0.6574, 0.0858, 0.334], ["O", 0.9125, 0.8424, 0.8482], ["Sn", 0.0332, 0.7405, 0.1799], ["Sn", 0.7726, 0.8259, 0.0942], ["O", 0.9447, 0.1365, 0.2622], ["Si", 0.9995, 0.4551, 0.3631], ["Si", 0.3103, 0.8216, 0.495], ["O", 0.3367, 0.9701, 0.1137], ["O", 0.1981, 0.1238, 0.8129], ["O", 0.8327, 0.9468, 0.369], ["O", 0.3088, 0.4878, 0.1718], ["Si", 0.1684, 0.2937, 0.4612], ["O", 0.9234, 0.8848, 0.1423], ["O", 0.1908, 0.7677, 0.5169], ["Sn", 0.6365, 0.3518, 0.5473], ["Si", 0.5332, 0.7576, 0.2236], ["O", 0.5414, 0.66, 0.3183], ["O", 0.9907, 0.7869, 0.3375], ["O", 0.8231, 0.6332, 0.75], ["Si", 0.9279, 0.1956, 0.8656], ["Si", 0.448, 0.0155, 0.0502], ["O", 0.9539, 0.4938, 0.4842], ["Si", 0.1001, 0.3273, 0.0309], ["O", 0.9094, 0.0741, 0.5413], ["O", 0.7733, 0.6992, 0.9745], ["Si", 0.4844, 0.2087, 0.6917], ["O", 0.6644, 0.993, 0.5688], ["O", 0.417, 0.2699, 0.8036], ["O", 0.2025, 0.354, 0.8183], ["O", 0.502, 0.5514, 0.6173], ["Sn", 0.8315, 0.778, 0.3802], ["Sn", 0.113, 0.7304, 0.6619], ["O", 0.9382, 0.0579, 0.8837], ["O", 0.3415, 0.8276, 0.3626], ["O", 0.322, 0.5539, 0.4194], ["O", 0.406, 0.7431, 0.5586], ["O", 0.0809, 0.0025, 0.4141], ["Sn", 0.2469, 0.9986, 0.7002], ["Si", 0.7558, 0.5135, 0.7806], ["O", 0.1245, 0.0951, 0.6133], ["O", 0.6342, 0.5417, 0.8368], ["O", 0.4941, 0.5405, 0.0152], ["O", 0.7542, 0.4662, 0.6467], ["O", 0.2734, 0.2247, 0.4142], ["Sn", 0.9857, 0.9739, 0.2802], ["O", 0.0482, 0.3135, 0.1565], ["Si", 0.8441, 0.9593, 0.871], ["Si", 0.5543, 0.0222, 0.2786], ["O", 0.3151, 0.9573, 0.5405], ["Si", 0.933, 0.265, 0.2105], ["O", 0.4088, 0.7468, 0.1598], ["Sn", 0.3548, 0.6087, 0.0659], ["O", 0.572, 0.3321, 0.704], ["O", 0.109, 0.4603, 0.9921], ["O", 0.5667, 0.8799, 0.2769], ["O", 0.0187, 0.2536, 0.9496], ["Sn", 0.2174, 0.545, 0.2945], ["O", 0.8019, 0.2298, 0.8877], ["O", 0.7601, 0.9469, 0.9807], ["Sn", 0.7616, 0.082, 0.4659], ["O", 0.0461, 0.5617, 0.2814], ["O", 0.1851, 0.3413, 0.588], ["O", 0.4989, 0.9162, 0.9678], ["O", 0.222, 0.2676, 0.0422], ["O", 0.0496, 0.6212, 0.7991], ["O", 0.1471, 0.8723, 0.7382], ["O", 0.597, 0.3289, 0.9629], ["Si", 0.0349, 0.093, 0.5051], ["O", 0.4398, 0.0518, 0.3447], ["O", 0.2346, 0.6148, 0.7054], ["Sn", 0.1883, 0.5256, 0.8564], ["O", 0.5821, 0.4512, 0.4282], ["O", 0.7329, 0.4799, 0.099], ["O", 0.0531, 0.224, 0.4575], ["Sn", 0.1236, 0.2475, 0.7117], ["O", 0.9663, 0.2405, 0.7393], ["O", 0.4504, 0.7382, 0.8358], ["Sn", 0.9219, 0.6811, 0.8911], ["O", 0.1206, 0.9027, 0.1943]]}, "run_times": ["r²SCAN and HSE06 on the channel's crystal in our DFT code (8 atoms): 8 s on 16 vCPUs (Intel Xeon).", "melt, quench and vibrations of the glass with PET-MAD, 6 runs (111 atoms): 2,092 to 2,720 s each on 4 vCPUs (AMD EPYC).", "r²SCAN relaxation of the glass in our DFT code, 6 runs (111 atoms): 182 to 500 s each on 16 vCPUs (AMD EPYC, Intel Xeon).", "levels of the glass in our DFT code, once with HSE06 and twice with dielectric-dependent PBE0, 6 runs (111 atoms): 338 to 710 s each on 16 vCPUs (AMD EPYC, Intel Xeon).", "melt and quench of the insulator on the channel with PET-MAD, 10 runs (285 atoms): 977 to 1,738 s each on 16 vCPUs (AMD EPYC, Intel Xeon).", "r²SCAN relaxation of the stack in our DFT code, 10 runs (381 atoms): 234 to 699 s each on 16 vCPUs (Intel Xeon)."]}